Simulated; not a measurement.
{"formula": "Sr2GaSiP", "space_group": "P2_1/m", "property": "point defect", "of": {"defect": "Ga on Sr's site", "site": ["Sr", "2e", 0.1842, 0.25, 0.4029]}, "method": {"name": "r²SCAN+rVV10 supercell at one k-point, searched from several starting structures in PBEsol, corrected for its size, and set against HSE06's band edges", "program": "VASP 6.6.1, with our DFT code for the band edges and the permittivity, and pydefect 0.10.1 for the correction"}, "notes": ["Charges from +1 to −1 were calculated, in a supercell of 50 atoms whose images lie 10.9 Å apart. There, at one mean-value k-point, away from Γ, VASP relaxed twelve defect structures with PBEsol, and then, with r²SCAN+rVV10, the best at each charge that the defect held. A relaxation stops, often at its first step in the second functional, once it is predicted to gain under 4 meV more in the first or 8 meV in the second, and that gain is counted. One that runs out of steps may have up to 50 meV left. The size correction (after Kumagai and Oba) uses a static permittivity of 17 to 26 by axis. Of two sites it is on the one that is lowest at a charge of +1, by 0.35 eV in PBEsol. Its other charges were started only there, and on another site its levels may differ.", "Only the nearest neighbours are listed, so longer bonds may be left out."], "caution": "Some of these results are doubtful; see the notes after them.", "values": {"host_band_gap_eV": 0.44, "stable_charges": [1, 0], "transition_levels": [{"charges": "+1/0", "above_valence_band_eV": 0.43, "below_conduction_band_eV": 0.01, "kind": "shallow donor"}], "formation_energy_with_fermi_level_at_valence_band_top_eV": {"+1": 1.94, "0": 2.36, "-1": 2.81}, "formation_energy_with_fermi_level_in_mid_gap_eV": 2.16, "growth_for_these_energies": {"favours_the_defect": "most", "chemical_potentials_from_elements_at_0_K_eV": {"Ga": -0.53, "Sr": -0.93}, "in_equilibrium_with": ["the phases into which the crystal would decompose, in its place", "solid Sr₃P₂ from the Materials Project", "solid SrGaSi from the Materials Project", "solid Sr₂Ga₃Si from OQMD", "solid Sr₄SiP₄ from the Materials Project"]}}, "structure": {"cell": {"a": 7.446, "b": 4.199, "c": 9.317, "beta": 107.5}, "sites": [["Sr", "2e", 0.1842, 0.25, 0.4029], ["Sr", "2e", 0.231, 0.25, 0.964], ["Ga", "2e", 0.5024, 0.25, 0.7344], ["Si", "2e", 0.68, 0.25, 0.3004], ["P", "2e", 0.823, 0.25, 0.8232]], "relaxed_in": "r²SCAN+rVV10", "starting_structure": "a calculated one from the Alexandria database"}, "ground_state": {"method": "r²SCAN+rVV10", "program": "our DFT code", "energy_above_hull_meV_per_atom": 102, "magnetic_order": "none"}, "notes_on_the_results": {"notes": ["Aligned by the mean electrostatic potential, HSE06's valence-band top lies 0.21 eV below r²SCAN+rVV10's, and its conduction-band bottom 0.11 eV above r²SCAN+rVV10's, whose gap is 0.12 eV with the supercell's settings. Unless it is said below, a deep level stays put while those edges move, so its depth changes by that edge's shift.", "The level (+1/0) is shallow: no deeper state of its electron was found by a search that began in PBEsol, and a hydrogen-like model with a calculated band mass of 0.42 free-electron masses binds it by roughly 0.013 eV. No negative state was found to be stable in the gap (though −1 misses by under 0.01 eV).", "At a charge of +1, it has 2 P at 2.35 Å and 1 Si at 2.53 Å, where Sr had 2 P at 2.96 Å, 1 Ga at 3.28 Å and 3 Si at 3.38 to 3.59 Å (of which 1 Ga is now 4.64 Å away and 2 Si are now 4.63 to 4.72 Å away), and lies 1.5 Å off the site.", "At a charge of −1 it or the atoms near it can rearrange, but the best such structure that was found misses being stable by 0.00 eV where it comes nearest: it has 2 P at 2.50 to 2.55 Å, 3 Ga at 2.70 to 3.03 Å and 1 Si at 3.00 Å, where Sr had 2 P at 2.96 Å, 1 Ga at 3.28 Å and 3 Si at 3.38 to 3.59 Å (of which 3 Si are now 3.87 to 4.78 Å away), and lies 1.2 Å off the site.", "These energies put the crystal 102 meV per atom above its competing phases of other formulas, so it is taken as level with them, which narrows the chemical potentials' range or fixes them.", "No growth is in equilibrium with so unstable a crystal. Its own atoms' chemical potentials are on average 0.10 eV higher than those that are used, and one element's may be many times that, which would shift the formation energies, but not the levels.", "The remaining notes are on the crystal's structure and ground state.", "In r²SCAN+rVV10, a gap as narrow as this crystal's is often half the real one, or less."], "on_the_method": {"known_error": "This sort of defect wasn't checked systematically, but donors' levels deeper than 0.1 eV were 0.4 eV from measured ones on average, and anion vacancies' 0.6 eV; formation energies were 0.5 eV off for Schottky and Frenkel pairs, nearly all in halides, and a like calculation of neutral oxygen vacancies was 0.8 eV off."}}, "run_times": {"this_property": ["Our DFT code, r²SCAN single point, 2 runs (10 atoms): 6 s (36 k-points) and 14 s (144 k-points) on 4 vCPUs (AMD EPYC).", "Our DFT code, r²SCAN single point with band energies (10 atoms, 90 k-points, bands at 157 k-points): 9 s on 16 vCPUs (AMD EPYC).", "Our DFT code, r²SCAN single point with band energies, 2 runs (10 atoms): 15 s (90 k-points, bands at 35 k-points) and 36 s (72 k-points, bands at 4 k-points) on 4 vCPUs.", "Our DFT code, HSE06 single point with band energies, 4 runs (10 atoms, 70 k-points): from 1.9 min (bands at 4 k-points) to 9.0 min (bands at 8 k-points) on 16 vCPUs, summing to 18 min.", "Our DFT code, r²SCAN DFPT Γ-point phonons, permittivity and Born charges with their ground state (10 atoms, 144 k-points, further k-points of its own for the field's response): 3.4 min on 16 vCPUs (AMD EPYC).", "pydefect, finite-size charge corrections, 11 runs: 2 s each on 4 vCPUs (AMD EPYC), summing to 22 s.", "Its runs, timed or not, include those on the perfect crystal, and any on an element, but not those behind its hull of competing phases."]}}